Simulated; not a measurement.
{"formula": "Ta2Zn3Al3", "space_group": "Pmmm", "property": "plasma frequency and Fermi velocity", "method": {"name": "r²SCAN", "program": "The DFT code and BoltzTraP2 26.3.1", "known_error": "In our tests on 28 metals, its plasma frequencies missed the measured ones by 13% in the median and were mostly too high, most of all in the magnets Fe and FeSn, at 1.7 and 2.6 times the measured."}, "notes": ["BoltzTraP2 interpolated the bands from 1872 irreducible k-points. The sums over the Fermi surface are at 300 K, without spin–orbit coupling. The plasma frequency is Drude's, unscreened. All electrons are taken to have one mean free path λ, which isn't calculated. Correlations that make electrons heavier are left out."], "structure": {"cell": {"a": 3.926, "b": 3.961, "c": 7.755}, "sites": [["Ta", "2q", 0, 0, 0.2515], ["Zn", "1e", 0, 0.5, 0], ["Zn", "2t", 0.5, 0.5, 0.2493], ["Al", "1b", 0.5, 0, 0], ["Al", "1d", 0.5, 0, 0.5], ["Al", "1g", 0, 0.5, 0.5]], "relaxed_in": "r²SCAN", "starting_structure": "a calculated one from the Alexandria database"}, "values": {"plasma_frequency_eV": 5.28, "rms_fermi_velocity_1e5_m_per_s": 7.38, "resistivity_times_mean_free_path_1e-16_ohm_m2": 14.5, "lowest_plasma_frequency_eV": 5.17, "highest_plasma_frequency_eV": 5.34, "resistivity_times_mean_free_path_along_best_axis_1e-16_ohm_m2": 13.0, "resistivity_times_mean_free_path_along_worst_axis_1e-16_ohm_m2": 15.6}, "ground_state": {"method": "r²SCAN", "program": "dft", "energy_above_hull_meV_per_atom": 70, "magnetic_order": "none"}, "notes_on_the_results": {"notes": ["The plasma frequency is 5.34 eV along b, 5.32 along c and 5.17 along a, with a root mean square of 5.28. On their own k-mesh, these sums have 0.29 states per eV and atom at the Fermi level.", "The resistivity times λ is 13.0 × 10⁻¹⁶ Ω m² along b, 15.3 along c and 15.6 along a, with a harmonic mean of 14.5."]}, "run_times": {"this_property": ["r²SCAN single point with band energies (8 atoms, 392 k-points, bands at 117 k-points): 12 s on 4 vCPUs (AMD EPYC).", "r²SCAN single point with band energies, 6 runs (8 atoms, 392 k-points): from 6 s (bands at 294 k-points) to 16 s (bands at 1,872 k-points) on 16 vCPUs (AMD EPYC), summing to 51 s.", "BoltzTraP2, band interpolation and Boltzmann transport, 4 runs (8 atoms, 5 bands): from 15 s (117 irreducible k-points) to 44 s (1,872 irreducible k-points) on 4 vCPUs (Intel Xeon), summing to 93 s.", "Together these used 21 vCPU-minutes."]}}